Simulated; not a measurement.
{"formula": "SnVO4", "space_group": "Cmmm", "property": "refractive index and optical absorption", "method": {"name": "r²SCAN+U by independent particles, moved to HSE06's gap, without excitons, local fields, phonons or spin–orbit coupling", "program": "dft", "known_error": "We have no test on magnets, and in our tests on 54 other crystals with direct gaps over 1.2 eV, it missed the refractive index measured below the gap by 3% on average."}, "notes": ["The onsets share the error of HSE06's gap. In our tests on seven magnetic oxides of Ti or V, HSE06's gap was 0.9 to 2.2 eV wider than the measured one.", "Coordinates of k are in the reciprocal axes of the conventional cell.", "The remaining notes are on the crystal's structure and ground state.", "r²SCAN+U can choose the wrong magnetic order, or give one to a crystal that really has none.", "A U can give moments to a compound with one d electron that really has none, as it does the metal SrVO₃, and VO₂, whose ions really pair."], "caution": "Some of these results are doubtful; see the notes after them.", "structure": {"cell": {"a": 6.476, "b": 6.521, "c": 3.107}, "sites": [["Sn", "2a", 0, 0, 0], ["V", "2c", 0.5, 0, 0.5], ["O", "4h", 0.208, 0, 0.5], ["O", "4i", 0, 0.3138, 0]], "relaxed_in": "r²SCAN+U (U = 1 eV on V)", "starting_structure": "a calculated one from the Materials Project"}, "values": {"refractive_index_at_long_wavelengths": 2.24, "electronic_permittivity": 5.01, "refractive_index_at_589_nm": 2.34, "refractive_index_at_589_nm_by_polarisation": {"along a": 2.38, "along b": 2.19, "along c": 2.44}, "birefringence_at_long_wavelengths": 0.219, "birefringence_at_589_nm": 0.257, "abbe_number": 14, "onset_of_direct_absorption_at_1_per_μm_eV": 2.84, "onset_above_band_gap_eV": 0.1, "onset_of_direct_absorption_at_10_per_μm_eV": 4.26, "direct_absorption_at_589_nm_per_μm": 0, "efficiency_of_an_ideal_solar_cell_0.5_μm_thick_by_direct_absorption_percent": 6.0}, "ground_state": {"method": "r²SCAN+U", "program": "dft", "energy_above_hull_meV_per_atom": 24, "magnetic_order": "ferromagnetic"}, "notes_on_the_results": {"notes": ["Every transition is moved up by 1.57 eV, which makes the least direct gap 2.84 eV, as in HSE06. The band gap in HSE06 is 2.74 eV, and without phonons nothing is absorbed between the two.", "The transition across r²SCAN+U's least direct gap, at a point near k = (0.76, 0, 0.21), is weak: its Kane energy 2|p|²/m is 0.07 eV, as a mean over polarisations (0.17 along a, 0.00 along b and 0.04 along c). The first transition at that point whose mean Kane energy is 1 eV or more lies 2.50 eV higher.", "Some polarisation reaches 1 per μm at 2.84 eV, and at 2.96 eV all of them do, a spread of 0.12 eV. By axis, it is first reached at 2.84 eV along a, 2.96 eV along b and 2.85 eV along c.", "Up to 10 eV, the mean ε₂, smoothed, has peaks of 0.76 at 3.1 eV, 5.2 at 4.6 eV, 6.0 at 5.4 eV and 5.7 at 7.6 eV.", "Sunlight (AM1.5G) offers 3.6 mA/cm² above the band gap of 2.74 eV, of which a film 500 nm thick on a mirror, with no reflection at its front, absorbs 2.7 by direct transitions. With only the radiative loss of a perfect absorber with that gap, a film's efficiency would be 6.0%. That is as uncertain as the absorption near the edge.", "The shift exceeds the gap that it corrects, so the strength of the absorption near the edge is uncertain. Where that absorption is strong, the index is uncertain too, even at long wavelengths. In a magnet one shift for all transitions is crude, and those within an ion's own shell, which colour many such crystals, are missing."]}, "run_times": {"this_property": ["HSE06 single point with band energies (6 atoms, 128 k-points, bands at 3 k-points, spin-polarised): 15 s on 16 vCPUs (AMD EPYC).", "r²SCAN+U single point with independent-particle optics, 2 runs (6 atoms, 576 k-points, spin-polarised): 23 s (1 k-point for the optics, 14 empty bands) and 4.4 min (22 empty bands) on 4 vCPUs (AMD EPYC).", "Together these used 23 vCPU-minutes."]}}